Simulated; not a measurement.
{"formula": "MgZnTe2", "space_group": "P3m1", "property": "spin–orbit splittings at the band edges", "method": {"name": "r²SCAN with spin–orbit coupling", "program": "dft", "known_error": "In our tests on 11 semiconductors with no atom heavier than tellurium, r²SCAN's split-off energies were typically 5% under the measured ones (in Carrier and Wei, arXiv:cond-mat/0403409), while its gaps are usually too narrow, and its spin splittings have had only one test against measurement (Sakano et al., arXiv:1205.3005)."}, "notes": ["The bands, and so the gap, were made self-consistent with spin–orbit coupling, with no atom moved.", "The remaining notes are on the crystal's structure and ground state.", "The gap in r²SCAN+rVV10 is typically 20 to 30% too narrow, by our tests.", "With spin–orbit coupling a gap in r²SCAN+rVV10 is usually too narrow, so it needn't be nearer the real one than the gap without."], "caution": "The crystal's structure or ground state is in some doubt; see the notes after the results.", "structure": {"cell": {"a": 4.411, "c": 7.3}, "sites": [["Mg", "1a", 0, 0, 0], ["Zn", "1b", "1/3", "2/3", 0.4986], ["Te", "1a", 0, 0, 0.3829], ["Te", "1b", "1/3", "2/3", 0.8605]], "relaxed_in": "r²SCAN+rVV10", "starting_structure": "a calculated one from the Alexandria database"}, "values": {"r²SCAN_gap_without_the_coupling_eV": 1.87, "r²SCAN_gap_with_the_coupling_eV": 1.6, "valence_top_at": "Γ", "conduction_bottom_at": "Γ", "valence_spin_splitting_meV": 0, "valence_spin_splitting_coefficient_α_eV_Å": "under 0.05", "conduction_spin_splitting_meV": 0, "conduction_spin_splitting_coefficient_α_eV_Å": 0.22}, "ground_state": {"method": "r²SCAN+rVV10", "program": "dft", "energy_above_hull_meV_per_atom": 27, "magnetic_order": "none"}, "notes_on_the_results": {"notes": ["Without the coupling, the valence edge at Γ has three levels within 127 meV. With it, the second pair of levels there lies 85 meV lower than the first, and the third 748 meV lower. The closest fit to one threefold level has a split-off energy of 697 meV. That doesn't count as a value, since without the coupling another level lies 674 meV lower, and the coupling here may be strong enough to mingle the two.", "Without the coupling, the conduction edge isn't a threefold level that lies clear of the other bands, so it gets no split-off energy.", "Spins at the valence edge: the band's two branches lie within 1 meV of each other. Near Γ they have no splitting that is linear in k, or one with a coefficient under 0.05 eV Å. The fit gives about 0.006, which is too small to be resolved here.", "Spins at the conduction edge: the band's two branches lie within 1 meV of each other. Near Γ they part by 2αk, with a linear coefficient α of 0.22 eV Å across [0 0 1] and next to nothing along it. The spins circle round the point at right angles to k, in Rashba's pattern. Their component along any one axis makes up at most 50% of their squared length, with each direction of k weighted by its splitting squared. Rashba's pattern makes up 100% of the spins' squared length, with the same weights.", "The remaining notes are on the crystal's structure and ground state.", "Another structure of this formula, one from Alexandria in space group I-42d, lies 11 meV per atom below the crystal."]}, "run_times": {"this_property": ["r²SCAN single point, 2 runs (4 atoms): 7 s (100 k-points) and 7 s (375 k-points) on 4 vCPUs (AMD EPYC).", "r²SCAN single point with band energies, 2 runs (4 atoms, 100 k-points): 6 s (bands at 7 k-points) and 8 s (bands at 68 k-points) on 4 vCPUs (AMD EPYC).", "r²SCAN+SOC single point with band energies (4 atoms, 100 k-points, with a search for the band edges over many further k-points): 9 s on 16 vCPUs (AMD EPYC).", "Together these used 4.3 vCPU-minutes."]}}